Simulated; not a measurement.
{"formula": "YScMgZn", "space_group": "P4mm", "property": "Bader charges", "method": {"name": "r²SCAN, with Bader's analysis of the density", "program": "our DFT code", "known_error": "In our tests on over 100 crystals, our DFT code's and VASP's mean charges of an element differed by 0.01 e in the median, and by about 0.3 e at most, in perchlorates, where our DFT code's match a calculation with all the electrons."}, "notes": ["A Bader charge is not an oxidation state: in a salt it's usually smaller, and in an alloy it also counts how the atoms share the space.", "Our own script averages the atoms' charges, and gives any maximum of the density on a bond between two like atoms of a non-metal or metalloid to those atoms.", "Electrons between the atoms, as in an electride, count as an atom's unless the density has a maximum there."], "caution": "The crystal's structure or ground state is in some doubt; see the notes after the results.", "structure": {"cell": {"a": 3.508, "c": 7.467}, "sites": [["Y", "1a", 0, 0, 0], ["Sc", "1a", 0, 0, 0.445], ["Mg", "1b", 0.5, 0.5, 0.7022], ["Zn", "1b", 0.5, 0.5, 0.2507]], "relaxed_in": "r²SCAN", "starting_structure": "a calculated one from the Alexandria database"}, "values": {"mean_charges_e": {"Y": 1.23, "Sc": 1.22, "Mg": -0.46, "Zn": -1.99}, "mean_basin_volumes_Å3": {"Y": 20.4, "Sc": 15.2, "Mg": 25.5, "Zn": 30.8}}, "ground_state": {"method": "r²SCAN", "program": "our DFT code", "energy_above_hull_meV_per_atom": 34, "magnetic_order": "none"}, "notes_on_the_results": {"notes": ["The remaining notes are on the crystal's structure and ground state.", "No moments are counted, by the atomic spheres and the net moment, but the run that gives the ground state's energy is spin-polarised, which the real crystal may not be. Its spin density's absolute value adds up to 0.06 μB per atom. Other results here may be for a state without spin."]}, "run_times": {"this_property": ["Our DFT code, r²SCAN single point with Bader charges (4 atoms, 2,352 k-points, spin-polarised): 5.3 min on 4 vCPUs (AMD EPYC)."]}}